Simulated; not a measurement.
{"formula": "CsSnSbS3", "space_group": "P2_1/m", "property": "Bader charges", "method": {"name": "r²SCAN+rVV10, with Bader's analysis of the density", "program": "our DFT code", "known_error": "In our tests on over 100 crystals, our DFT code's and VASP's mean charges of an element differed by 0.01 e in the median, and by about 0.3 e at most, in perchlorates, where our DFT code's match a calculation with all the electrons."}, "notes": ["Sites are numbered by element in the order of the structure's list, and are given only where an element's atoms differ by 0.05 e or more.", "A Bader charge is not an oxidation state: in a salt it's usually smaller, and in an alloy it also counts how the atoms share the space.", "Our own script averages the atoms' charges, and gives any maximum of the density on a bond between two like atoms of a non-metal or metalloid to those atoms.", "The values leave out spin–orbit coupling.", "The remaining notes are on the crystal's structure and ground state.", "The gap in r²SCAN+rVV10 is typically 20 to 30% too narrow, by our tests."], "caution": "The crystal's structure or ground state is in some doubt; see the notes after the results.", "structure": {"cell": {"a": 7.121, "b": 4.038, "c": 12.172, "beta": 82.99}, "sites": [["Cs", "2e", 0.1923, 0.25, 0.1495], ["Sn", "2e", 0.7526, 0.25, 0.483], ["Sb", "2e", 0.3776, 0.25, 0.7844], ["S", "2e", 0.1152, 0.25, 0.678], ["S", "2e", 0.4547, 0.25, 0.3838], ["S", "2e", 0.7325, 0.25, 1.0871]], "relaxed_in": "r²SCAN+rVV10", "starting_structure": "a calculated one from the Alexandria database"}, "values": {"mean_charges_e": {"Cs": 0.8, "Sn": 1.06, "Sb": 1.16, "S": -1.01}, "charges_of_unlike_sites_e": {"S1": -0.97, "S2": -1.04, "S3": -1.01}, "mean_basin_volumes_Å3": {"Cs": 35.2, "Sn": 25.0, "Sb": 23.6, "S": 29.9}}, "ground_state": {"method": "r²SCAN+rVV10", "program": "our DFT code", "energy_above_hull_meV_per_atom": 40, "magnetic_order": "none"}, "notes_on_the_results": {"notes": ["The remaining notes are on the crystal's structure and ground state.", "The crystal's relaxation moved far from the starting structure.", "The crystal's strongest bonds, judged by their lengths, formed layers before its relaxation, and now form a three-dimensional network."]}, "run_times": {"this_property": ["Our DFT code, r²SCAN+rVV10 single point with Bader charges (12 atoms, 135 k-points): 16 s on 16 vCPUs (Intel Xeon)."]}}